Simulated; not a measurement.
{"formula": "TlMn2S4", "space_group": "P2/m", "property": "band gap", "method": {"name": "HSE06, without phonons or spin–orbit coupling", "program": "dft", "known_error": "In our tests HSE06 and r²SCAN disagreed on which magnets are half-metals, as on Co₂MnSi and Co₂FeSi, and we have no test of one spin's gap against measurement."}, "notes": ["HSE06 exaggerates a metal's splitting of the spins, and can make a half-metal of one that really has no such gap, or no moments.", "The calculation keeps the crystal's symmetry, so it could miss a gap that needs orbitals or charges to order, or atoms to pair.", "The remaining notes are on the crystal's structure and ground state.", "Without a U, r²SCAN can turn an insulating sulfide or selenide with moments into a metal, as r²SCAN did GaV₄S₈ in our tests, though most such metals had no gap in HSE06 either.", "r²SCAN can give a metal moments that are too large, or that the real one lacks, and can choose the wrong order."], "values": {"band_gap_eV": 0.0, "gap_of_one_spin_eV": 1.59}, "structure": {"cell": {"a": 5.971, "b": 3.486, "c": 7.619, "beta": 90.76}, "sites": [["Tl", "1a", 0, 0, 0], ["Mn", "1c", 0, 0, 0.5], ["Mn", "1h", 0.5, 0.5, 0.5], ["S", "2m", 0.329, 0, 0.3296], ["S", "2n", 0.1677, 0.5, 0.6766]], "relaxed_in": "r²SCAN", "starting_structure": "a calculated one, made by putting other elements into a structure from the Materials Project or the Crystallography Open Database and relaxing it with the learned potential PET-OMat"}, "ground_state": {"method": "r²SCAN", "program": "dft", "energy_above_hull_meV_per_atom": 4, "band_gap_eV": 0.0, "band_gap_with_spin_orbit_eV": 0.0, "magnetic_order": "ferromagnetic"}, "notes_on_the_results": {"notes": ["It is a half-metal in HSE06: the minority spin has a gap of 1.59 eV, with the Fermi level about 0.9 eV above the gap's lower edge.", "In r²SCAN it is a half-metal too."]}, "run_times": {"this_property": ["HSE06 single point with band energies, 2 runs (7 atoms, 96 k-points, bands at 12 k-points, spin-polarised): 2.7 to 11 min each on 16 vCPUs.", "PBEsol+U single point, 6 runs (7 atoms, 18 k-points, spin-polarised): 3 to 8 s each on 4 vCPUs, summing to 26 s.", "PBEsol+U search for the lowest filling of the orbitals (7 atoms, 18 k-points, spin-polarised, light settings): 5 s on 4 vCPUs (Intel Xeon 6975P-C).", "Together these used 3.6 vCPU-hours."]}}